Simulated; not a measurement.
{"formula": "La2NiIr3Sn4", "space_group": "P-4m2", "property": "electric field gradients and quadrupole couplings", "method": {"name": "r²SCAN", "program": "our DFT code", "known_error": "These runs use our DFT code's usual PAW data, as the ground state did."}, "notes": ["The gradients are for atoms at rest. Vzz is the tensor's principal value of largest size. A coupling is the size of eQVzz/h, for the isotope's tabulated quadrupole moment Q (Stone, IAEA, INDC(NDS)-0833, 2021). A site's number counts its element's sites in the structure's order.", "Spin–orbit coupling is left out, which can move the gradients at and beside Ir and Sn. In our tests it moved some heavy elements' by next to nothing, and Bi's in Bi₂Se₃ by over half.", "The gradients are those of the magnetic state, whose order, uneven filling of the orbitals or slight distortion can give a site a gradient or an asymmetry that the structure's symmetry forbids. Where it makes a site's atoms differ, the largest is given. An NQR line leaves out the hyperfine field of that order, which would split it."], "caution": "Some of these results are doubtful; see the notes after them.", "structure": {"cell": {"a": 4.506, "c": 10.733}, "sites": [["La", "2g", 0, 0.5, 0.2483], ["Ni", "1a", 0, 0, 0], ["Ir", "1b", 0.5, 0.5, 0], ["Ir", "2g", 0, 0.5, 0.633], ["Sn", "1c", 0.5, 0.5, 0.5], ["Sn", "1d", 0, 0, 0.5], ["Sn", "2g", 0, 0.5, 0.8752]], "relaxed_in": "r²SCAN", "starting_structure": "a calculated one from the Alexandria database"}, "values": {"sites": {"La": {"Vzz_1e21_V_per_m2": 7.07, "asymmetry": 0.39, "isotope": "139La", "quadrupole_coupling_size_MHz": 35.2, "highest_NQR_line_MHz": 7.43}, "Ni": {"Vzz_1e21_V_per_m2": -5.28, "asymmetry": 0.0, "isotope": "61Ni", "quadrupole_coupling_size_MHz": 20.7, "highest_NQR_line_MHz": 10.3}, "Ir1": {"Vzz_1e21_V_per_m2": -3.17, "asymmetry": 0.0, "Vzz_axis": "along c", "isotope": "191Ir", "quadrupole_coupling_size_MHz": 62.5, "highest_NQR_line_MHz": 31.3}, "Ir2": {"Vzz_1e21_V_per_m2": 2.59, "asymmetry": 0.8, "Vzz_axis": "at right angles to c", "isotope": "191Ir", "quadrupole_coupling_size_MHz": 51.0, "highest_NQR_line_MHz": 28.1}, "Sn1": {"Vzz_1e21_V_per_m2": -7.52, "asymmetry": 0.0}, "Sn2": {"Vzz_1e21_V_per_m2": -7.93, "asymmetry": 0.0}, "Sn3": {"Vzz_1e21_V_per_m2": 7.89, "asymmetry": 0.4}}}, "ground_state": {"method": "r²SCAN", "program": "our DFT code", "energy_above_hull_meV_per_atom": 29, "magnetic_order": "antiferromagnetic"}, "notes_on_the_results": {"notes": ["At Ir2, a coarser mesh of k-points changes the gradient by 6%.", "By Löwdin's projections in our DFT code, Ir1's d orbitals hold 8.22 electrons, and dxy + dx²−y² − (dxz + dyz)/2 − dz² is −0.14, with z along the axis of Vzz; Ir2's d orbitals hold 8.24 electrons, and dxy + dx²−y² − (dxz + dyz)/2 − dz² is +0.02, with z along the axis of Vzz. These counts move charge from anions to cations, so they compare only between sites with like neighbours, and to about 0.03 electron. A positive imbalance makes Vzz more positive, but uneven p orbitals, which aren't counted, often outweigh it.", "The gradient at Ir1 and Ir2 is less sure than the known error says.", "The gradient at Ni is less sure than the known error says. In our repeats of gradients over 0.3 × 10²¹ V/m² that passed our other checks, our DFT code's and VASP's sizes differed by over a quarter at 17 of 48 sites of Ni, against 4% of the sites of most other elements.", "At La, Ni, Sn1, Sn2 and Sn3, a coarser mesh of k-points may change the gradient by up to a quarter, or by 0.04 × 10²¹ V/m² where it is small.", "Where the asymmetry is near 1, Vzz's sign and axis say little.", "The remaining notes are on the crystal's structure and ground state.", "Only some starts reach its moments, and DFT often gives such a metal moments that the real one lacks, so this one's may not be real."]}, "run_times": {"this_property": ["Our DFT code, r²SCAN single point with electric field gradients (20 atoms, 400 k-points, spin-polarised): 3.9 min on 16 vCPUs (Intel Xeon).", "Our DFT code, r²SCAN single point with electric field gradients on a coarser k-mesh as a check (20 atoms, 256 k-points, spin-polarised): 2.1 min on 16 vCPUs (Intel Xeon).", "Our DFT code, r²SCAN single point (20 atoms, 256 k-points, spin-polarised): 2.1 min on 16 vCPUs (AMD EPYC).", "Together these used 2.2 vCPU-hours."]}}